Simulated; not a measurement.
{"formula": "Ba6Au3Ge", "space_group": "P2_1/m", "property": "magnetic ground state among collinear orders", "method": {"name": "r²SCAN", "program": "dft", "known_error": "On metals with no moment on V to Ni or in an f shell in our tests, it told rightly whether a magnet has a net moment or is an antiferromagnet in 4 of 7, gave moments to 7 of 18 that have no magnetic order, and made weak magnets' moments several times too large. Its competing phases and elements may have used any of our builds. Put on one zero, their energies agreed within 0.13 meV per atom in nine of ten, but about one magnetic run in fifty ended in another state."}, "notes": ["The moments are spins alone, and a site's is that within a sphere whose radius is about 0.4 of its atom's shortest bond.", "The values with spin–orbit coupling rest on a further run, with no atom moved and the spins started along c. All the others leave it out.", "This is the lowest state found from two collinear starts."], "caution": "Some of these results are doubtful; see the notes after them.", "structure": {"cell": {"a": 13.177, "b": 4.822, "c": 13.713, "beta": 109.21}, "sites": [["Ba", "2e", 0.0259, 0.25, 0.3875], ["Ba", "2e", 0.1016, 0.25, 0.9361], ["Ba", "2e", 0.3927, 0.25, 0.5457], ["Ba", "2e", 0.5804, 0.25, 0.8934], ["Ba", "2e", 0.6878, 0.25, 0.2418], ["Ba", "2e", 0.7506, 0.25, 0.7211], ["Au", "2e", 0.0706, 0.25, 0.167], ["Au", "2e", 0.347, 0.25, 0.9262], ["Au", "2e", 0.8135, 0.25, 0.4959], ["Ge", "2e", 0.4516, 0.25, 0.3023]], "relaxed_in": "r²SCAN", "starting_structure": "a calculated one from the Alexandria database"}, "values": {"magnetic_order": "ferromagnetic", "kind_of_order_is_decided_in_this_method": false, "net_moment_μB_per_formula_unit": 0.38, "magnetisation_T": 0.011, "site_moments_μB": {"Ge": 0.03}, "spin_polarisation_at_fermi_level_percent": -1, "with_spin_orbit": {"net_spin_moment_μB_per_formula_unit": 0.3}, "without_it_on_the_same_k_points": {"net_spin_moment_μB_per_formula_unit": 0.41}}, "ground_state": {"method": "r²SCAN", "program": "dft", "energy_above_hull_meV_per_atom": 62}, "notes_on_the_results": {"notes": ["The polarisation is averaged over about 0.1 eV, and is negative since it favours the minority spin.", "The magnetic order is undecided, since no order with opposed spins was tried. The values are for parallel spins. DFT often gives a metal weak moments that the real one lacks, so this one's may not be real."]}}